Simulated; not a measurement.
{"formula": "NH4N2SO2F5", "space_group": "P2_1/m", "property": "electric field gradients and quadrupole couplings", "method": {"name": "r²SCAN+rVV10", "program": "dft", "known_error": "In our tests on 74 crystals, 83 quadrupole couplings of various elements lay typically 10% from the measured ones, and within 25% four times in five, though small ones can be far off."}, "notes": ["The gradients are for atoms at rest. Vzz is the tensor's principal value of largest size. A coupling is the size of eQVzz/h, for the isotope's tabulated quadrupole moment Q (Stone, IAEA, INDC(NDS)-0833, 2021). A site's number counts its element's sites in the structure's order.", "Our tests had no ²H, and no ¹⁴N in a molecule. Where water or a CH₃, NH₃ or NH₄ group turns, a measured coupling is an average, and can be far smaller.", "The remaining notes are on the crystal's structure and ground state.", "In a crystal of molecules, the gap in r²SCAN+rVV10 was typically 35 to 45% narrower than by G₀W₀ in our tests."], "caution": "Some of these results are doubtful; see the notes after them.", "values": {"sites": {"N1": {"Vzz_1e21_V_per_m2": 0.92, "asymmetry": 0.69, "Vzz_axis": "at 30° to its shortest bond (to O)", "isotope": "14N", "quadrupole_coupling_size_MHz": 0.455, "highest_NQR_line_MHz": 0.42}, "N2": {"Vzz_1e21_V_per_m2": 0.72, "asymmetry": 0.7, "Vzz_axis": "along b", "isotope": "14N", "quadrupole_coupling_size_MHz": 0.354, "highest_NQR_line_MHz": 0.327}, "N3": {"Vzz_1e21_V_per_m2": 10.3, "asymmetry": 0.38, "Vzz_axis": "at 31° to its shortest bond (to N)", "isotope": "14N", "quadrupole_coupling_size_MHz": 5.07, "highest_NQR_line_MHz": 4.28}, "H1": {"Vzz_1e21_V_per_m2": 2.79, "asymmetry": 0.02, "isotope": "2H", "quadrupole_coupling_size_MHz": 0.193, "highest_NQR_line_MHz": 0.145}, "H2": {"Vzz_1e21_V_per_m2": 2.7, "asymmetry": 0.01, "isotope": "2H", "quadrupole_coupling_size_MHz": 0.187, "highest_NQR_line_MHz": 0.14}, "H3": {"Vzz_1e21_V_per_m2": 3.28, "asymmetry": 0.01, "isotope": "2H", "quadrupole_coupling_size_MHz": 0.227, "highest_NQR_line_MHz": 0.17}, "S": {"Vzz_1e21_V_per_m2": -7.49, "asymmetry": 0.04, "isotope": "33S", "quadrupole_coupling_size_MHz": 12.6, "highest_NQR_line_MHz": 6.29}, "O1": {"Vzz_1e21_V_per_m2": 21.7, "asymmetry": 0.89, "isotope": "17O", "quadrupole_coupling_size_MHz": 13.4, "highest_NQR_line_MHz": 3.62}, "O2": {"Vzz_1e21_V_per_m2": 22.5, "asymmetry": 0.49, "isotope": "17O", "quadrupole_coupling_size_MHz": 13.9, "highest_NQR_line_MHz": 4.01}, "F1": {"Vzz_1e21_V_per_m2": 29.2, "asymmetry": 0.01}, "F2": {"Vzz_1e21_V_per_m2": 27.0, "asymmetry": 0.03}, "F3": {"Vzz_1e21_V_per_m2": 27.3, "asymmetry": 0.01}}}, "structure": {"cell": {"a": 5.141, "b": 5.399, "c": 10.792, "beta": 100.79}, "sites": [["N", "2e", 0.0055, 0.25, 0.4075], ["N", "2e", 0.5316, 0.25, 0.6458], ["N", "2e", 0.7891, 0.25, 0.3208], ["H", "2e", 0.3368, 0.25, 0.5998], ["H", "2e", 0.6552, 0.25, 0.5806], ["H", "4f", 0.4333, 0.5942, 0.3003], ["S", "2e", 0.8184, 0.25, 0.1656], ["O", "2e", 0.2364, 0.25, 0.3885], ["O", "2e", 0.9659, 0.25, 0.5198], ["F", "2e", 0.8198, 0.25, 0.0186], ["F", "4f", 0.0391, 0.0366, 0.1791], ["F", "4f", 0.4078, 0.5417, 0.8608]], "relaxed_in": "r²SCAN+rVV10", "starting_structure": "a measured one from the Crystallography Open Database"}, "ground_state": {"method": "r²SCAN+rVV10", "program": "dft", "energy_above_hull_meV_per_atom": 381, "magnetic_order": "none"}, "notes_on_the_results": {"notes": ["By Löwdin's projections, N1's p orbital along the axis of Vzz holds 0.98 electrons, and the two across it 1.11 each on average; N2's p orbital along the axis of Vzz holds 1.39 electrons, and the two across it 1.41 each on average; N3's p orbital along the axis of Vzz holds 1.00 electrons, and the two across it 1.47 each on average. These counts move charge from anions to cations, so they compare only between sites with like neighbours, and to about 0.03 electron. In our tests such counts followed large changes of a gradient, but not always those of about 10%.", "Where the asymmetry is near 1, Vzz's sign and axis say little.", "The remaining notes are on the crystal's structure and ground state.", "Its volume ends 6% smaller than in the measured structure from which it began. The calculation leaves out thermal and zero-point expansion."]}, "run_times": {"this_property": ["r²SCAN+rVV10 single point with electric field gradients (30 atoms, 144 k-points): 11 s on 16 vCPUs (AMD EPYC).", "r²SCAN+rVV10 single point (30 atoms, 144 k-points): 15 s on 16 vCPUs (AMD EPYC).", "Together these used 6.9 vCPU-minutes."]}}